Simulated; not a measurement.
{"formula": "IrNb3S8", "space_group": "C2/c", "property": "relaxed structure and formation energy", "method": {"name": "r²SCAN+rVV10", "program": "dft", "known_error": "On layered crystals in our tests, it missed measured formation enthalpies by 0.08 eV per atom and volumes by 1.9% on average. Its competing phases and elements may have used any of our builds. Put on one zero, their energies agreed within 0.13 meV per atom in nine of ten, but about one magnetic run in fifty ended in another state."}, "notes": ["A learned potential took the relaxation's first steps, and DFT finished it. No distortion of lower symmetry was looked for, except any that an order of spins or orbitals brings, so the crystal may be unstable against one.", "The values with spin–orbit coupling rest on a further run, with no atom moved. All the others leave it out.", "The hull is built from a list of measured and predicted phases of these elements, in the same method. Most of those were relaxed by a learned potential and then loosely by DFT, which in a few left the potential's cell as it was.", "In our tests the cohesive energies of 22 transition metals missed by 0.4 eV per atom on average, and a compound carries its elements' errors in proportion.", "The states at the Fermi level are averaged over about 0.1 eV.", "A label such as Nb1 counts that element's sites, in the structure's order.", "The formation energy is relative to fcc Ir, bcc Nb and orthorhombic S₈."], "values": {"formation_energy_eV_per_atom": -1.011, "energy_above_hull_meV_per_atom": 54, "cohesive_energy_eV_per_atom": 5.39, "band_gap_eV": 0.0, "states_at_fermi_level_per_eV_per_atom": 0.33, "unenhanced_sommerfeld_coefficient_mJ_per_K2_per_mol_of_atoms": 0.79, "density_g_per_cm3": 5.22, "volume_Å3_per_atom": 19.28, "magnetic_order": "none", "formation_energy_with_spin_orbit_eV_per_atom": -1.011, "band_gap_with_spin_orbit_eV": 0.0, "states_at_fermi_level_with_spin_orbit_per_eV_per_atom": 0.34, "dimensions_of_bonding": 2, "is_polar": false, "nearest_neighbours_Å": {"Nb–S": 2.38, "Ir–S": 2.41}, "neighbours": {"Ir": "6 S at 2.41 Å and 3 Nb (1 at 2.99 and 2 at 3.03 Å) [IrS₆ octahedron, angles 82 to 105°]", "Nb1": "6 S (2 at 2.44, 2 at 2.47 and 2 at 2.51 Å), 1 Ir at 2.99 Å and 2 Nb at 3.22 Å [NbS₆ octahedron, angles 79 to 103°]", "Nb2": "6 S at 2.38 to 2.58 Å, 1 Ir at 3.03 Å and 1 Nb at 3.22 Å [NbS₆ octahedron, angles 80 to 102°]", "S1, S3 and S4": "2 Nb at 2.38 to 2.58 Å and 1 Ir at 2.41 Å", "S2": "3 Nb (1 at 2.43, 1 at 2.47 and 1 at 2.50 Å)"}, "lowest_mixture_of_other_formulas": [{"formula": "NbS2", "space_group": "P6_3/mmc", "share_of_atoms": 0.5, "formation_energy_eV_per_atom": -1.225, "structure_is_from": "the Materials Project"}, {"formula": "NbIrS4", "space_group": "Pmn2_1", "share_of_atoms": 0.5, "formation_energy_eV_per_atom": -0.906, "structure_is_by_analogy": true}], "energy_above_that_mixture_meV_per_atom": 54}, "structure": {"cell": {"a": 11.609, "b": 6.746, "c": 13.129, "beta": 115.82}, "sites": [["Ir", "4e", 0, 0.0838, 0.25], ["Nb", "4e", 0, 0.6401, 0.25], ["Nb", "8f", 0.2362, 0.1072, 0.7509], ["S", "8f", 0.0985, 0.1348, 0.124], ["S", "8f", 0.1047, 0.3623, 0.6217], ["S", "8f", 0.1334, 0.3518, 0.36], ["S", "8f", 0.1519, 0.1349, 0.8896]], "relaxed_in": "r²SCAN+rVV10", "before_relaxation": {"source": "a calculated one from the Materials Project", "space_group": "C2/c", "cell": {"a": 11.628, "b": 6.761, "c": 13.952, "beta": 114.18}, "sites": [["Ir", "4e", 0, 0.0843, 0.25], ["Nb", "4e", 0, 0.6434, 0.25], ["Nb", "8f", 0.2373, 0.1045, 0.7513], ["S", "8f", 0.1011, 0.1374, 0.1309], ["S", "8f", 0.108, 0.3602, 0.6293], ["S", "8f", 0.1292, 0.352, 0.3527], ["S", "8f", 0.148, 0.1333, 0.8813]]}}, "notes_on_the_results": {"notes": ["Through its 6 S, Ir shares edges with 6 Nb. Through its 6 S, each Nb shares edges with 2 Ir and 4 Nb.", "The strongest bonds, judged by their lengths, form layers, and the shortest contact between those is S–S at 3.20 Å.", "Another structure of this formula, one built by analogy in space group Cc, is level with the crystal, and has nearly the same volume.", "No lower state came from starting with parallel or opposed spins."]}, "run_times": {"relaxation_and_ground_state": ["The learned potential PET-MAD, first guess at the structure, which DFT may not use (24 atoms): 21 s on 4 vCPUs (AMD EPYC).", "r²SCAN+rVV10 single point, 12 runs: from 12 s (24 atoms, 24 k-points, spin-polarised) to 79 s (48 atoms, 40 k-points, spin-polarised, light settings) on 16 vCPUs (AMD EPYC), summing to 5.9 min.", "r²SCAN+rVV10 relaxation, 2 runs (24 atoms): 46 s (100 k-points, 9 steps) and 53 s (240 k-points, 6 steps) on 16 vCPUs (AMD EPYC).", "r²SCAN+rVV10 single point with band energies (24 atoms, 108 k-points, bands at 162 k-points): 28 s on 16 vCPUs (AMD EPYC).", "r²SCAN+rVV10 single point with density of states (24 atoms, 50 k-points, 400-point k-mesh for the density of states): 22 s on 16 vCPUs (AMD EPYC).", "r²SCAN+rVV10+SOC single point with density of states (24 atoms, 50 k-points, 400-point k-mesh for the density of states): 73 s on 16 vCPUs (AMD EPYC).", "Together these used 2.6 vCPU-hours."]}}